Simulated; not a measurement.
{"formula": "Ca3C3Se", "space_group": "P1", "property": "spin–orbit splittings at the band edges", "method": {"name": "r²SCAN with spin–orbit coupling", "program": "dft", "known_error": "In our tests on 11 semiconductors with no atom heavier than tellurium, r²SCAN's split-off energies were typically 5% under the measured ones (in Carrier and Wei, arXiv:cond-mat/0403409), while its gaps are usually too narrow, and its spin splittings have had only one test against measurement (Sakano et al., arXiv:1205.3005)."}, "notes": ["The bands, and so the gap, were made self-consistent with spin–orbit coupling, with no atom moved.", "Coordinates of k are in the reciprocal axes of the conventional cell."], "caution": "The crystal's structure or ground state is in some doubt; see the notes after the results.", "structure": {"cell": {"a": 3.883, "b": 5.517, "c": 6.851, "alpha": 101.23, "beta": 106.39, "gamma": 108.14}, "sites": [["Ca", "1a", 0, 0, 0], ["Ca", "1a", 0.0215, 0.3741, 0.6708], ["Ca", "1a", 0.5132, 0.6645, 0.3814], ["C", "1a", 0.2139, 0.8382, 0.6595], ["C", "1a", 0.2653, 0.0049, 0.5422], ["C", "1a", 0.3083, 0.1619, 0.42], ["Se", "1a", 0.7444, 0.4644, 0.0339]], "relaxed_in": "r²SCAN", "starting_structure": "a calculated one from the Open Quantum Materials Database"}, "values": {"r²SCAN_gap_without_the_coupling_eV": 1.01, "r²SCAN_gap_with_the_coupling_eV": 1.01, "valence_top_at": "zone-boundary point k = (0, 0.5, 0)", "conduction_bottom_at": "zone-boundary point k = (−0.5, 0.5, 0.5)", "valence_spin_splitting_meV": 0, "valence_spin_splitting_coefficient_α_eV_Å": "under 0.05", "conduction_spin_splitting_meV": 0, "conduction_spin_splitting_coefficient_α_eV_Å": "under 0.05"}, "ground_state": {"method": "r²SCAN", "program": "dft", "energy_above_hull_meV_per_atom": 104, "magnetic_order": "none"}, "notes_on_the_results": {"notes": ["Without the coupling, neither edge is a threefold level that lies clear of the other bands, so no split-off energy is given.", "Spins at the valence edge: the band's two branches lie within 1 meV of each other. Near the zone-boundary point k = (0, 0.5, 0) they have no splitting that is linear in k, or one with a coefficient under 0.05 eV Å. The fit gives about 0.022, which is too small to be resolved here.", "Spins at the conduction edge: the band's two branches lie within 1 meV of each other. Near the zone-boundary point k = (−0.5, 0.5, 0.5) they have no splitting that is linear in k, or one with a coefficient under 0.05 eV Å. The fit gives about 0.014, which is too small to be resolved here.", "The remaining notes are on the crystal's structure and ground state.", "Another structure of this formula, one from OQMD in space group P-6m2, lies 10 meV per atom below the crystal.", "At its size, the gap in r²SCAN is typically 20 to 40% too narrow, by our tests, and can be under half the real one."]}, "run_times": {"this_property": ["r²SCAN+SOC single point with band energies (7 atoms, 72 k-points, with a search for the band edges over many further k-points): 24 s on 16 vCPUs (AMD EPYC)."]}}